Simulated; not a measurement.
{"material": "amorphous Al₀.₇Lu₀.₃O₀.₉₁N₀.₃₉ on GaN", "family": "amorphous insulators on GaN and silicon carbide", "design": {"channel": "GaN", "host": "Al", "guest": "Lu", "share": 0.3, "nitrogen": 0.3}, "what": "one cell of amorphous Al₀.₇Lu₀.₃O₀.₉₁N₀.₃₉", "formula": "Al37Lu16N21O48", "method": "Quenched from the melt with the learned potential PET-MAD, which also gave the vibrations, and relaxed with its cell in r²SCAN (our DFT code). The gap with vibrations is from one snapshot, so its difference from the gap at rest is noisy. A gap is at Γ. It passes over one filled level for every 20 anions, and up to as many empty ones that are spread over fewer than ten atoms. The optical permittivity is from r²SCAN in VASP.", "check_against_measurements": {"summary": "Barriers for holes were compared with 18 photoemission values from three groups, mostly of simple oxides on GaN. A change of insulator within one group's values was 0.63 eV off, against 1.03 eV for predicting no change, but among the metal oxides alone it was hardly better than predicting no change. Barriers for electrons failed the same check (1.6 eV off, no better than no change), and oxynitrides, the interface's own dipole and the other properties are unchecked.", "properties": {"barrier for holes": {"bar": "missed, with an error in a change of 0.63 eV, where 0.5 was allowed and predicting no change gives 1.03", "least_change_taken_as_resolved": "0.65 eV"}}, "failed": {"barrier for electrons": "an error in a change of 1.63 eV, against a bar of 0.50 and 1.60 for predicting no change"}}, "known_limit": "Against 12 measured cases on GaN and SiC, ten of this method's conduction edges were within about 0.8 eV, as often high as low. MgO's was about 3 eV too low, and that of an oxide of Al and Ti 1.5 eV too high. So a change in the barrier for electrons between insulators was no better than predicting none.", "caveats": ["By our own rule, a cell is partly crystallised if its cations' strongest Bragg peak is over half a perfect crystal's. Glassy ones have 0.15 to 0.4 of it, and some lie between.", "The hybrid's gaps of these glasses can miss those of real films by about 2 eV either way. Silica's is 9.9 eV against a measured 8.9 (Afanas'ev and Stesmans, 2000), and MgO's barriers on GaN are 2.3 eV for holes and 0.1 for electrons, against a measured 1.2 and 2.8 (Supardan and colleagues, 2019)."], "quench_ps": 13.8, "partly_crystallised": false, "gap_ev": {"r2scan": 3.181, "hse06": 4.063, "dielectric_dependent_pbe0": 5.072, "dielectric_dependent_pbe0_with_vibrations": 4.854}, "cations": {"Al": {"anions_around": 4.054, "median_bond_angstrom": 1.821}, "Lu": {"anions_around": 5.875, "median_bond_angstrom": 2.262}}, "largest_force_left_ev_angstrom": 0.015, "structure_from_learned_potential": {"lattice_angstrom": [[11.529, 0.0, 0.0], [0.0, 11.529, 0.0], [0.0, 0.0, 11.529]], "sites_fractional": [["O", 0.103, 0.5978, 0.7455], ["O", 0.9586, 0.7108, 0.5236], ["O", 0.2272, 0.9617, 0.961], ["O", 0.0973, 0.535, 0.3998], ["Al", 0.3823, 0.6002, 0.2176], ["O", 0.2447, 0.7328, 0.9544], ["Al", 0.8483, 0.1476, 0.9114], ["O", 0.3747, 0.0446, 0.7908], ["Al", 0.0789, 0.2892, 0.7823], ["N", 0.573, 0.4279, 0.8426], ["O", 0.8212, 0.8131, 0.3453], ["O", 0.1842, 0.7461, 0.48], ["Al", 0.7837, 0.9149, 0.0616], ["N", 0.7455, 0.0375, 0.9726], ["Al", 0.7118, 0.7566, 0.2449], ["O", 0.1564, 0.9462, 0.568], ["Al", 0.8573, 0.3312, 0.611], ["Al", 0.767, 0.9445, 0.8456], ["Al", 0.4367, 0.3447, 0.2976], ["Al", 0.895, 0.9399, 0.2876], ["Lu", 0.5622, 0.2845, 0.5354], ["Lu", 0.9267, 0.5236, 0.7531], ["Al", 0.4696, 0.4476, 0.7269], ["Al", 0.1181, 0.5446, 0.2393], ["O", 0.3334, 0.9366, 0.4161], ["Al", 0.4532, 0.1567, 0.7251], ["Lu", 0.1433, 0.5719, 0.9602], ["O", 0.2706, 0.8088, 0.7425], ["Al", 0.019, 0.0495, 0.807], ["O", 0.6484, 0.433, 0.0785], ["O", 0.4547, 0.2914, 0.0255], ["Al", 0.8727, 0.5609, 0.1998], ["O", 0.0599, 0.8986, 0.7995], ["N", 0.407, 0.7707, 0.1786], ["Lu", 0.4109, 0.7041, 0.8525], ["O", 0.9027, 0.2096, 0.5245], ["Al", 0.7897, 0.1512, 0.4259], ["Al", 0.6257, 0.5764, 0.8639], ["N", 0.8735, 0.4867, 0.5713], ["N", 0.6554, 0.8836, 0.1576], ["O", 0.2776, 0.5342, 0.568], ["O", 0.8415, 0.5394, 0.348], ["Al", 0.0089, 0.7656, 0.1225], ["Al", 0.5466, 0.0181, 0.4992], ["N", 0.7843, 0.5588, 0.8913], ["O", 0.0943, 0.3944, 0.9053], ["O", 0.4212, 0.3062, 0.6861], ["N", 0.4305, 0.12, 0.5665], ["O", 0.7886, 0.818, 0.934], ["O", 0.178, 0.3596, 0.6855], ["N", 0.861, 0.0582, 0.7687], ["Al", 0.9509, 0.5697, 0.4596], ["Lu", 0.6911, 0.5662, 0.4857], ["O", 0.2328, 0.0275, 0.2438], ["O", 0.8675, 0.4314, 0.1159], ["O", 0.2168, 0.1978, 0.0836], ["N", 0.1461, 0.2056, 0.4267], ["Lu", 0.1702, 0.8864, 0.3595], ["N", 0.9971, 0.6762, 0.99], ["Lu", 0.0397, 0.0791, 0.5329], ["Al", 0.1978, 0.1776, 0.2712], ["Al", 0.773, 0.4261, 0.9895], ["Lu", 0.7027, 0.3281, 0.22], ["N", 0.3699, 0.6139, 0.3771], ["Lu", 0.3394, 0.9454, 0.6155], ["Lu", 0.2753, 0.2609, 0.5523], ["Al", 0.2192, 0.504, 0.7038], ["O", 0.5793, 0.6913, 0.7668], ["O", 0.1445, 0.8311, 0.1646], ["N", 0.4472, 0.0475, 0.0636], ["O", 0.3796, 0.3679, 0.4415], ["N", 0.5089, 0.8662, 0.5623], ["N", 0.0083, 0.1384, 0.9447], ["O", 0.0006, 0.644, 0.2237], ["Lu", 0.0036, 0.3036, 0.3487], ["O", 0.6224, 0.6829, 0.3441], ["Al", 0.2266, 0.6102, 0.4475], ["Al", 0.7721, 0.0253, 0.6381], ["Al", 0.6149, 0.7953, 0.6554], ["Al", 0.3697, 0.1878, 0.1019], ["O", 0.689, 0.9154, 0.7189], ["N", 0.5398, 0.4911, 0.5805], ["O", 0.9404, 0.3406, 0.7402], ["Al", 0.3773, 0.989, 0.9331], ["Al", 0.1871, 0.8497, 0.8672], ["N", 0.3643, 0.207, 0.2643], ["Al", 0.6474, 0.0274, 0.2432], ["O", 0.5815, 0.1749, 0.8027], ["O", 0.7117, 0.3162, 0.6534], ["Al", 0.4138, 0.5113, 0.491], ["O", 0.8232, 0.273, 0.3388], ["O", 0.3451, 0.5296, 0.7866], ["O", 0.7869, 0.0435, 0.3145], ["Al", 0.8406, 0.8058, 0.4992], ["Lu", 0.0978, 0.7872, 0.6372], ["O", 0.5058, 0.594, 0.9734], ["Al", 0.3819, 0.0471, 0.3105], ["O", 0.4418, 0.4596, 0.1865], ["N", 0.9262, 0.9045, 0.1358], ["Lu", 0.1019, 0.0257, 0.0922], ["O", 0.0139, 0.9757, 0.3718], ["O", 0.5828, 0.3439, 0.3558], ["Lu", 0.5999, 0.1582, 0.9953], ["O", 0.8745, 0.9422, 0.5562], ["Al", 0.8404, 0.6803, 0.977], ["O", 0.0968, 0.147, 0.7131], ["Lu", 0.0567, 0.291, 0.0582], ["O", 0.6464, 0.1654, 0.1745], ["Al", 0.5065, 0.4397, 0.023], ["N", 0.5296, 0.9962, 0.3393], ["N", 0.6801, 0.1055, 0.5307], ["Al", 0.6663, 0.3058, 0.8], ["Al", 0.4984, 0.8807, 0.0955], ["O", 0.0437, 0.1767, 0.2146], ["O", 0.785, 0.6698, 0.1336], ["O", 0.4604, 0.8576, 0.9431], ["Lu", 0.4704, 0.7974, 0.3779], ["O", 0.7259, 0.7286, 0.5679], ["N", 0.2329, 0.5964, 0.146], ["N", 0.7667, 0.2827, 0.9235], ["O", 0.0816, 0.403, 0.2107], ["Al", 0.2643, 0.7517, 0.1105]]}, "structure_after_r2scan": {"lattice_angstrom": [[11.723, -0.093, 0.067], [-0.093, 11.406, 0.152], [0.067, 0.152, 11.481]], "sites_fractional": [["O", 0.1081, 0.5958, 0.7448], ["O", 0.9601, 0.7165, 0.5209], ["O", 0.2299, 0.9585, 0.9649], ["O", 0.0921, 0.5299, 0.3995], ["Al", 0.3773, 0.6001, 0.2178], ["O", 0.2458, 0.7327, 0.9546], ["Al", 0.85, 0.1571, 0.8995], ["O", 0.3728, 0.045, 0.7933], ["Al", 0.0712, 0.2683, 0.792], ["N", 0.5738, 0.4324, 0.8382], ["O", 0.8212, 0.8136, 0.344], ["O", 0.1885, 0.7318, 0.4908], ["Al", 0.7859, 0.9204, 0.0612], ["N", 0.7491, 0.0452, 0.9705], ["Al", 0.7113, 0.758, 0.2469], ["O", 0.1536, 0.9387, 0.5603], ["Al", 0.8584, 0.328, 0.6107], ["Al", 0.7639, 0.9499, 0.8451], ["Al", 0.4378, 0.3413, 0.2945], ["Al", 0.8973, 0.9423, 0.2856], ["Lu", 0.5606, 0.2814, 0.5335], ["Lu", 0.9364, 0.5049, 0.7702], ["Al", 0.4702, 0.4508, 0.7251], ["Al", 0.1123, 0.5503, 0.2395], ["O", 0.3337, 0.9317, 0.4134], ["Al", 0.4541, 0.1569, 0.727], ["Lu", 0.1345, 0.5781, 0.9672], ["O", 0.2715, 0.8108, 0.7425], ["Al", 0.0152, 0.0426, 0.8024], ["O", 0.6438, 0.4268, 0.0752], ["O", 0.4544, 0.2931, 0.0221], ["Al", 0.8707, 0.5649, 0.205], ["O", 0.0622, 0.8943, 0.8024], ["N", 0.4056, 0.7712, 0.1799], ["Lu", 0.4114, 0.7059, 0.8517], ["O", 0.9002, 0.2068, 0.5224], ["Al", 0.7917, 0.1503, 0.4224], ["Al", 0.6273, 0.5802, 0.8633], ["N", 0.8811, 0.4867, 0.5813], ["N", 0.6564, 0.886, 0.1574], ["O", 0.2703, 0.5022, 0.5655], ["O", 0.8404, 0.5415, 0.355], ["Al", 0.0072, 0.7722, 0.1232], ["Al", 0.5457, 0.0184, 0.4982], ["N", 0.7842, 0.5636, 0.8925], ["O", 0.0681, 0.4108, 0.9056], ["O", 0.4203, 0.3071, 0.6885], ["N", 0.4341, 0.12, 0.5686], ["O", 0.7885, 0.8232, 0.9352], ["O", 0.1815, 0.3477, 0.7137], ["N", 0.8618, 0.058, 0.764], ["Al", 0.9498, 0.5716, 0.4644], ["Lu", 0.6919, 0.567, 0.4921], ["O", 0.2326, 0.0255, 0.2467], ["O", 0.8546, 0.4382, 0.122], ["O", 0.224, 0.1942, 0.0526], ["N", 0.1463, 0.2105, 0.4354], ["Lu", 0.1687, 0.8792, 0.3685], ["N", 0.9944, 0.684, 0.992], ["Lu", 0.0369, 0.0752, 0.5326], ["Al", 0.2019, 0.1719, 0.2909], ["Al", 0.7705, 0.4288, 0.9908], ["Lu", 0.7057, 0.3326, 0.2227], ["N", 0.3644, 0.6091, 0.3784], ["Lu", 0.3383, 0.9453, 0.6113], ["Lu", 0.2718, 0.2662, 0.5648], ["Al", 0.2203, 0.4961, 0.7117], ["O", 0.5788, 0.6949, 0.767], ["O", 0.1437, 0.8329, 0.1644], ["N", 0.447, 0.0469, 0.0688], ["O", 0.3833, 0.3589, 0.4393], ["N", 0.5063, 0.8644, 0.5636], ["N", 0.0125, 0.1533, 0.926], ["O", 0.998, 0.6501, 0.2275], ["Lu", 0.0076, 0.3073, 0.3458], ["O", 0.6217, 0.682, 0.3477], ["Al", 0.2241, 0.5957, 0.4514], ["Al", 0.7718, 0.0288, 0.6341], ["Al", 0.6158, 0.799, 0.6544], ["Al", 0.3673, 0.1884, 0.096], ["O", 0.6875, 0.9191, 0.7188], ["N", 0.5361, 0.4939, 0.5771], ["O", 0.9417, 0.322, 0.7368], ["Al", 0.3782, 0.9905, 0.9371], ["Al", 0.1907, 0.8517, 0.8666], ["N", 0.36, 0.2053, 0.2589], ["Al", 0.6501, 0.0274, 0.2445], ["O", 0.5809, 0.1779, 0.8024], ["O", 0.7116, 0.3189, 0.6468], ["Al", 0.4124, 0.5028, 0.4879], ["O", 0.8318, 0.271, 0.331], ["O", 0.3483, 0.5333, 0.7812], ["O", 0.7884, 0.0425, 0.3126], ["Al", 0.8419, 0.8081, 0.498], ["Lu", 0.0981, 0.7772, 0.6426], ["O", 0.5062, 0.5952, 0.9723], ["Al", 0.3852, 0.0413, 0.3003], ["O", 0.4384, 0.4608, 0.185], ["N", 0.9285, 0.9125, 0.1323], ["Lu", 0.1117, 0.0255, 0.0966], ["O", 0.0167, 0.9752, 0.3659], ["O", 0.5811, 0.3415, 0.3531], ["Lu", 0.6041, 0.1637, 0.9967], ["O", 0.871, 0.9474, 0.5505], ["Al", 0.8398, 0.6847, 0.9773], ["O", 0.0969, 0.1353, 0.7043], ["Lu", 0.0728, 0.2901, 0.0542], ["O", 0.6499, 0.1681, 0.1755], ["Al", 0.5054, 0.4412, 0.0225], ["N", 0.5295, 0.996, 0.3384], ["N", 0.6785, 0.1066, 0.5263], ["Al", 0.665, 0.312, 0.795], ["Al", 0.5008, 0.8811, 0.0964], ["O", 0.0631, 0.1807, 0.2153], ["O", 0.7859, 0.6746, 0.1367], ["O", 0.4611, 0.8598, 0.9447], ["Lu", 0.469, 0.7922, 0.3817], ["O", 0.726, 0.7327, 0.5687], ["N", 0.2305, 0.5994, 0.1494], ["N", 0.7667, 0.29, 0.9156], ["O", 0.0707, 0.4125, 0.1991], ["Al", 0.2642, 0.7564, 0.111]]}, "run_times": ["r²SCAN and HSE06 on the channel's crystal in our DFT code (4 atoms): 11 s on 16 vCPUs (Intel Xeon).", "melt, quench and vibrations of the glass with PET-MAD, 6 runs (122 atoms): 2,186 to 2,506 s each on 4 vCPUs (AMD EPYC).", "r²SCAN relaxation of the glass in our DFT code, 6 runs (122 atoms): 172 to 627 s each on 16 vCPUs (AMD EPYC, Intel Xeon).", "levels of the glass in our DFT code, once with HSE06 and twice with dielectric-dependent PBE0, 6 runs (122 atoms): 349 to 1,101 s each on 16 vCPUs (AMD EPYC, Intel Xeon).", "melt and quench of the insulator on the channel with PET-MAD, 10 runs (298 atoms): 1,158 to 2,113 s each on 16 vCPUs (AMD EPYC).", "r²SCAN relaxation of the stack in our DFT code, 10 runs (388 atoms): 337 to 1,440 s each on 16 vCPUs (AMD EPYC, Intel Xeon)."]}